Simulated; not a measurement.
{"formula": "La5Zn2Ge", "space_group": "I4/mcm", "property": "relaxed structure and formation energy", "method": {"name": "r²SCAN", "program": "dft", "known_error": "On alloys and other crystals with few anions or none in our tests, it missed measured formation enthalpies by 0.05 eV per atom and volumes by 1.5% on average. Its competing phases and elements may have used any of our builds. Put on one zero, their energies agreed within 0.13 meV per atom in nine of ten, but about one magnetic run in fifty ended in another state."}, "notes": ["DFT took every step of the relaxation. No distortion of lower symmetry was looked for, except any that an order of spins or orbitals brings, so the crystal may be unstable against one.", "The hull is built from a list of measured and predicted phases of these elements, in the same method. Most of those were relaxed by a learned potential and then loosely by DFT, which in a few left the potential's cell as it was.", "The states at the Fermi level are averaged over about 0.1 eV.", "A label such as La1 counts that element's sites, in the structure's order.", "The formation energy is relative to double hcp La, hcp Zn and diamond Ge.", "Our list of phases has no other structure of this formula, so none was compared."], "caution": "Some of these results are doubtful; see the notes after them.", "values": {"formation_energy_eV_per_atom": -0.42, "energy_above_hull_meV_per_atom": 42, "cohesive_energy_eV_per_atom": 3.73, "band_gap_eV": 0.0, "states_at_fermi_level_per_eV_per_atom": 0.97, "unenhanced_sommerfeld_coefficient_mJ_per_K2_per_mol_of_atoms": 2.29, "density_g_per_cm3": 6.33, "volume_Å3_per_atom": 29.44, "magnetic_order": "ferrimagnetic", "kind_of_order_is_decided_in_this_method": false, "net_moment_μB_per_formula_unit": 0.64, "dimensions_of_bonding": 3, "is_polar": false, "nearest_neighbours_Å": {"Zn–Zn": 2.58, "La–Zn": 3.15, "La–Ge": 3.27}, "neighbours": {"La1": "4 Zn at 3.15 Å, 8 La at 3.74 Å and 2 Ge at 3.82 Å", "La2": "2 Ge at 3.27 Å, 3 Zn (2 at 3.27 and 1 at 3.33 Å) and 6 La at 3.45 to 3.99 Å", "Zn": "1 Zn at 2.58 Å and 8 La (2 at 3.15, 4 at 3.27 and 2 at 3.33 Å)", "Ge": "10 La (8 at 3.27 and 2 at 3.82 Å)"}, "lowest_mixture_of_other_formulas": [{"formula": "La2Zn", "space_group": "I4/mmm", "share_of_atoms": 0.625, "formation_energy_eV_per_atom": -0.242, "structure_is_by_analogy": true}, {"formula": "La4Ge3", "space_group": "I-43d", "share_of_atoms": 0.292, "formation_energy_eV_per_atom": -0.974, "structure_is_by_analogy": true}, {"formula": "LaZn", "space_group": "Pm-3m", "share_of_atoms": 0.083, "formation_energy_eV_per_atom": -0.329, "structure_is_from": "the Materials Project"}], "energy_above_that_mixture_meV_per_atom": 42}, "structure": {"cell": {"a": 7.856, "c": 15.262}, "sites": [["La", "4c", 0, 0, 0], ["La", "16l", 0.1702, 0.6702, 0.1531], ["Zn", "8h", 0.3841, 0.8841, 0], ["Ge", "4a", 0, 0, 0.25]], "relaxed_in": "r²SCAN", "before_relaxation": {"source": "a calculated one from the Alexandria database", "space_group": "I4/mcm", "cell": {"a": 7.803, "c": 15.329}, "sites": [["La", "4c", 0, 0, 0], ["La", "16l", 0.1689, 0.6689, 0.155], ["Zn", "8h", 0.3819, 0.8819, 0], ["Ge", "4a", 0, 0, 0.25]]}}, "notes_on_the_results": {"notes": ["Started from a learned potential's guess instead, DFT relaxes the crystal into another form, which isn't clearly lower.", "The magnetic order is undecided, since the lowest states are too close to rank with confidence. DFT often gives a metal weak moments that the real one lacks, so this one's may not be real."]}, "run_times": {"relaxation_and_ground_state": ["The learned potential PET-MAD, first guess at the structure, which DFT may not use (16 atoms): 14 s on 4 vCPUs (AMD EPYC).", "r²SCAN single point, 5 runs (16 atoms): from 16 s (5×5×5 k-mesh, light settings) to 43 s (3×3×3 k-mesh, spin-polarised) on 4 vCPUs (AMD EPYC), summing to 2.5 min.", "r²SCAN single point, 40 runs (spin-polarised): from 21 s to 4.9 min (both of those: 16 atoms, 5×5×5 k-mesh, light settings) on 16 vCPUs (AMD EPYC), summing to 54 min.", "r²SCAN relaxation, 4 runs (spin-polarised): from 19 s (16 atoms, 32 k-points, 3 steps) to 1.9 min (32 atoms, 100 k-points, 5 steps) on 16 vCPUs (AMD EPYC), summing to 4.5 min.", "r²SCAN single point with band energies (16 atoms, 200 k-points, bands at 61 k-points, spin-polarised): 79 s on 16 vCPUs (AMD EPYC).", "Together these used 16 vCPU-hours."]}}